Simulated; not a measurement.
{"fragment": "CH2CH2I", "formula": "C2H4I", "covered_by": "F*, 12 in the cell, or 11.8 a nm²", "face": "Ru(0001)", "about": "Part of a network of reactions for the thermal atomic layer deposition of Ru on itself. The slab was cut from the crystal at rev-vdW-DF2's lattice (a = 2.711, c = 4.276 Å), and is 6.4 Å thick, with its lowest 50% of atoms held. In rev-vdW-DF2's tests of this slab with Cl, CO and an adatom, a finer k-mesh than the energies' moved an energy of adsorption by up to 0.01 eV (0.5%), a wider cell (where the site was the same) by 0.01 eV (0.6%), and more held layers by 0.07 eV (3.3%), where the percentages are of those energies' mean size.", "method": "Plane-wave PAW DFT in our DFT code. rev-vdW-DF2 made the structures and vibrations, from starts that learned potentials proposed, and r²SCAN+rVV10, optB88-vdW and RPBE are single points on those structures. optB88-vdW is close kin to rev-vdW-DF2, so their agreement shows little. RPBE has no dispersion, so it binds large fragments too weakly, to the slab and to each other. A star marks what is adsorbed. Energies are electronic, with no zero-point energy unless they say so. PET-MAD ran with D3 dispersion. The slab is Ru64, with its lowest 32 atoms held, in a cell of 1.02 nm² by 22.5 Å, with a dipole correction. Its k-mesh is 2×2 shifted for structures and 3×3 shifted for energies, which are extrapolated from a Gaussian smearing of 0.2 eV. Each energy had a search for lower electronic states. rev-vdW-DF2's also tested for a magnet, and the other methods have spin only where it found one. In a bond or a structure the slab's atoms are marked (s) and the layer's (l), and z is from the slab's highest atom under the layer alone. Atoms count as bonded within 1.22 times the sum of their covalent radii plus 0.1 Å, and hollows of different stacking aren't told apart. Wavenumbers are with the slab held still, so by the reduced mass the stretch of a bond to one of its atoms is too low, by up to about half where that atom is much the lighter. The layer is held still too, so the stretch of a heavy atom's bond to one of its light atoms can be several times too low. The layer's copies are spectators, and whatever the equation names is added to them. Every structure has that same count, which stay whole on the slab but are arranged anew, and its energy is taken against the layer alone, as its own search arranged it, which needn't be the lowest way. What is added can squeeze the spectators into the rest of a small cell, which can cost more than on a wide face at this coverage. Only a metal atom that is added, bare or in a complex, may bond to spectators, and not if one of its ligands is their like. Any other bond to one counts as another species, and so as another step. Whether such a layer would form, or last at a process's temperature, isn't tested here.", "the_layer_alone_in_rev-vdW-DF2": {"copies_by_their_bonds": {"F to 3 Ru": 8, "F to 1 Ru": 4}}, "known_errors": ["Against 9 binding energies of H, O and small molecules on Ru, Rh and Ir, derived from measurements, the mean absolute error was 0.33 eV (29% of the mean size) in rev-vdW-DF2, 0.49 (43%) in r²SCAN+rVV10, 0.33 (29%) in optB88-vdW and 0.29 (25%) in RPBE. In rev-vdW-DF2, all of them were too strong. RPBE's error is mostly that of NH₃ and two alkanes, which it binds too weakly or not at all. In rev-vdW-DF2, 7 differences between them of over 0.2 eV (0.61 on average) were 25% off, and 100% had the right sign. So rev-vdW-DF2 missed our pass mark (0.2 eV and 25%, with differences under 50% off and 85% right in sign). Trends between faces are barely tested. No measured case had a halogen, a precursor or a large ligand, or was on Mo or a compound.", "That check is of clean faces. Among spectators only two values were checked, water's binding among O on Ru and CO's barrier to burning among O on Rh (with 0.44 of a layer, against the measured 0.5), and the mean absolute error was 0.18 eV (20% of the mean size) in rev-vdW-DF2, 0.33 (37%) in r²SCAN+rVV10, 0.18 (21%) in optB88-vdW and 0.27 (30%) in RPBE. These are too few for a pass.", "A lower arrangement may exist. A fragment that is no step's reactant has seldom had such a start.", "Of 161 random states and tops on covered faces, a search twice as long from another seed found one lower by over 0.1 eV for 29 (18%), by 1.12 eV at most, and only a higher one for 25. It found one for 1 of the 2 that had none.", "In 14 random cases with no spin in the narrower cells, VASP's r²SCAN+rVV10 gave the saddles' heights over their two ends within 0.008 eV of this program's on average (1.0% of their mean size), and 0.04 eV at worst."], "search": "The learned potential PET-MAD relaxed 72 starts, and then 32 changes to the lowest. Some were set aside, as it bonded to a spectator (21 starts); it broke up (5 starts). Another learned potential relaxed the lowest again. DFT relaxed 4 of the proposed structures.", "reaction": "2 CH4(g) + HI(g) → CH2CH2I* + 2.5 H2(g)", "its_energy_eV": {"covered": {"rev-vdW-DF2": 1.61, "r²SCAN+rVV10": 1.58, "optB88-vdW": 1.56, "RPBE": 3.69, "range": "2.13 eV, 101% of their mean size (0.05 eV without RPBE)", "signs": "agree"}}, "in_rev-vdW-DF2": {"bonded": "C to 1 Ru; I to 1 Ru", "bonds_to_the_slab_Å": {"C1–Ru(s)": [2.17], "I7–Ru(s)": [2.7]}, "own_bonds_Å": {"C1–H2": 1.1, "C1–H3": 1.1, "C1–C4": 1.49, "C4–H5": 1.09, "C4–H6": 1.1, "C4–I7": 2.18}, "bader_charge_e": 0.42, "bader_charges_e": {"C1": -0.2, "H2": 0.12, "H3": 0.08, "C4": -0.14, "H5": 0.12, "H6": 0.06, "I7": 0.37}, "work_function_eV": {"the_layer_alone": 7.5, "with_it": 6.31}, "wavenumbers_cm-1": "64 86 112 208 246 312 374 465 608 794 1007 1020 1072 1133 1230 1347 1394 2957 2962 3024 3091", "to_the_nearest_spectators_Å": ["H2–F(l) 1.99", "H3–F(l) 2.07", "H3–F(l) 2.62"], "structure_Å": "C1 0.00 0.00 2.18; H2 0.00 -1.09 2.32; H3 -1.01 0.39 2.40; C4 0.94 0.65 3.14; H5 0.93 1.74 3.15; H6 0.81 0.25 4.15; I7 3.01 0.14 2.69; Ru(s) 0.29 0.07 0.03; Ru(s) 2.96 0.06 -0.01; F(l) -1.13 -2.65 1.81; F(l) -2.40 1.63 1.52; F(l) -3.12 -0.98 1.66"}, "notes": ["On the clean face it relaxed to C2H4* + I*."], "run_times": ["a search for a fragment's layers with the learned potential PET-MAD (88 atoms): 1,569 s on 16 vCPUs (AMD EPYC).", "anneals by molecular dynamics, and relaxations with a learned potential, and not DFT (76 atoms): 120 s on one shared H100.", "relaxations with a learned potential, and not DFT, 2 runs (76 to 83 atoms): 2 s each on one shared H100.", "rev-vdW-DF2 relaxation of a slab in our DFT code, 8 runs (76 to 83 atoms): 44 to 174 s each on 16 vCPUs (AMD EPYC, Intel Xeon).", "rev-vdW-DF2 single point on a slab in our DFT code, with a search for lower electronic states, 3 runs (76 to 83 atoms): 32 to 785 s each on 16 vCPUs (AMD EPYC, Intel Xeon).", "a search for a fragment's poses with the learned potential PET-MAD (71 atoms): 662 s on 16 vCPUs (AMD EPYC).", "a search for a fragment's poses among spectators with the learned potential PET-MAD (83 atoms): 432 s on 16 vCPUs (Intel Xeon).", "r²SCAN+rVV10 single point on a slab in our DFT code, with a search for lower electronic states, 2 runs (76 to 83 atoms): 122 to 177 s each on 16 vCPUs (AMD EPYC).", "optB88-vdW single point on a slab in our DFT code, with a search for lower electronic states, 2 runs (76 to 83 atoms): 39 to 69 s each on 16 vCPUs (AMD EPYC).", "RPBE single point on a slab in our DFT code, with a search for lower electronic states, 2 runs (76 to 83 atoms): 35 to 56 s each on 16 vCPUs (AMD EPYC, Intel Xeon).", "rev-vdW-DF2 force constants of an adsorbate by finite differences in our DFT code, 2 runs (83 atoms): 238 to 428 s each on 16 vCPUs (AMD EPYC)."]}